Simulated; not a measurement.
{"reaction": "RhCp(CO)(py) → RhCp(py) + CO", "what": "Loss of CO from carbonyl(cyclopentadienyl)(pyridine)rhodium as a neutral molecule, in the gas", "ligands": {"Cp": "cyclopentadienyl", "CO": "carbonyl", "py": "pyridine"}, "about": "Each species is calculated as one uncharged molecule in vacuum, in its lowest form found, whatever its form in a real solid, liquid or vapour. Molecules are chosen to fill series, and some have never been made.", "series": ["Loss of CO from MCp(CO)(py) as a neutral molecule, in the gas", "Loss of CO from RhCp(CO)Z (Z neutral) as a neutral molecule, in the gas"], "method": {"program": "The DFT code, in Gaussian basis sets, with all electrons and scalar relativity (X2C).", "structures": "Shapes, conformers and spins were searched with the learned potential OrbMol-v2. The lowest few of each spin were then relaxed in PBE0-D3(BJ), which also gave the harmonic vibrations. That used x2c-TZVPPall on C and H, and the energies' basis on other atoms.", "energies": "Single points on those structures, each with a search for lower electronic states, in x2c-TZVPPall (quadruple zeta from K on) with added diffuse functions, and with no counterpoise correction. Open shells are unrestricted, and so is a singlet where that lowers it. Each species has the spin that is lowest in ωB97M-V, which is the main method. ωB97M(2) is a double hybrid. Its second-order term can fail badly for a partly filled d shell, above all in the first row.", "CCSD(T)": "On restricted Hartree–Fock orbitals, in x2c-TZVPPall, plus MP2's change on going to x2c-QZVPPall with added diffuse functions. Hf to Hg instead have cc-pwCVTZ-PP and cc-pwCVQZ-PP, with core potentials. The valence is correlated, with any shells just under it, and the rest is frozen. It isn't extrapolated to a complete basis.", "thermal_terms": "An ideal gas at 1 bar, of rigid rotors with PBE0-D3(BJ)'s unscaled harmonic vibrations. The entropy of modes under about 100 cm⁻¹ is damped by Grimme's formula. Only one conformer counts, so entropies and free energies of floppy molecules are rough. All the methods share these terms, and the spin–orbit shift.", "charges_and_bond_orders": "Intrinsic charges and spin populations come from the DFT code's own form of intrinsic atomic orbitals, and bond orders are Wiberg–Mayer indices in similar orbitals.", "spin_orbit_coupling": "Its shift is that of self-consistent two-component PBE0, in a triple-zeta basis with spin–orbit core potentials on heavy atoms. A light degenerate radical has its first-order lowering instead, and a free F, Cl or Br atom has its hydride's shift plus that lowering (an atom's from the DFT code's built-in PBE atom)."}, "check_against_measurements": "This reaction counts as unchecked, as the check had too few cases like it. On 25 measured binding enthalpies of neutral ligands (mostly CO on transition metals, and amines and ethers on group 13), ωB97M-V is off by a mean of 13 kJ/mol (12%), and misses the marks that were set beforehand.", "check_of_the_search": "Of 139 random reactions that were searched again, with 2.5 times the effort and other random starts, 0 of 263 species and 2 of 32 saddles came out over 4 kJ/mol lower. The largest fall in a barrier was 41 kJ/mol (13%). The reaction enthalpies moved by a mean of 0.1 kJ/mol (0.04%). That leaves out 1 whose repeat hadn't ended.", "products_less_reactants": {"enthalpy_at_298_K_kJ_per_mol": {"ωB97M-V": 119.7, "PBE0-D3(BJ)": 145.6, "r²SCAN-D4": 164.3, "ωB97M(2)": 115.0, "CCSD(T)": 108.6}, "agreement": "The 5 values agree on its sign. They span 56 kJ/mol, or 47% of ωB97M-V's.", "its_parts_kJ_per_mol": {"ωB97M-V electronic energy": 130.1, "spin–orbit shift": -0.1, "PBE0-D3(BJ) zero-point energy": -10.5, "heating to 298 K": 0.3}, "PBE0-D3(BJ)_entropy_at_298_K_J_per_mol_K": 134, "ωB97M-V_Gibbs_energy_at_1_bar_kJ_per_mol": {"298 K": 80, "500 K": 50, "700 K": 21}, "D3(BJ)_dispersion's_part_of_PBE0's_value_kJ_per_mol": 4.9}, "the_broken_bond_in_PBE0-D3(BJ)": {"ligand": "CO", "distances_Å": {"Rh–C": 1.812}, "bond_order": 1.21, "relaxed_force_constant_N_per_m": 365, "ligand's_intrinsic_charge_e": -0.19, "ligand's_Bader_charge_e": -0.25, "electronic_energy_to_part_the_unrelaxed_fragments_kJ_per_mol": 272, "their_relaxation_afterwards_kJ_per_mol": {"the rest": -112, "the ligand": -5}}, "ceilings_on_the_rate": {"method": "A rough ceiling, as no path was searched: the equilibrium constant, times the rate at which the two products would rejoin if every collision of hard spheres 5 Å across did so, and at most kT/h. A barrier to rejoining, a change of spin or the need to line up makes the real rate lower, perhaps by powers of ten. It's the forward rate alone, in the high-pressure limit, so a small molecule at a reactor's pressure can be far slower, and a surface far faster. The rates aren't checked against measurements, and an error of 10 kJ/mol changes one 8-fold at 300 °C. The methods share their entropies, whose error can be tenfold too, and isn't in the spread.", "200 °C": {"log10_of_the_rate_per_s": {"ωB97M-V": 3.9, "PBE0-D3(BJ)": 1.0, "r²SCAN-D4": -1.0, "ωB97M(2)": 4.4, "CCSD(T)": 5.1}, "spread_across_methods_in_powers_of_ten": 6.2, "in_ωB97M-V": {"set_by": "the products' parting", "ΔH_kJ_per_mol": 119, "log10_of_the_prefactor_of_exp(−ΔH/RT)_per_s": 17.0}}, "300 °C": {"log10_of_the_rate_per_s": {"ωB97M-V": 6.3, "PBE0-D3(BJ)": 3.9, "r²SCAN-D4": 2.2, "ωB97M(2)": 6.7, "CCSD(T)": 7.3}, "spread_across_methods_in_powers_of_ten": 5.1, "in_ωB97M-V": {"set_by": "the products' parting", "ΔH_kJ_per_mol": 118, "log10_of_the_prefactor_of_exp(−ΔH/RT)_per_s": 17.0}}, "400 °C": {"log10_of_the_rate_per_s": {"ωB97M-V": 7.9, "PBE0-D3(BJ)": 5.9, "r²SCAN-D4": 4.4, "ωB97M(2)": 8.3, "CCSD(T)": 8.8}, "spread_across_methods_in_powers_of_ten": 4.3, "in_ωB97M-V": {"set_by": "the products' parting", "ΔH_kJ_per_mol": 117, "log10_of_the_prefactor_of_exp(−ΔH/RT)_per_s": 17.0}}}, "species": [{"species": "RhCp(CO)(py)", "name": "carbonyl(cyclopentadienyl)(pyridine)rhodium", "formula": "C11H10NORh", "spin": "singlet", "spins_tried": ["singlet", "triplet"], "starts_relaxed": {"by the learned potential": 38, "by DFT, until clearly higher": 3}, "in_PBE0-D3(BJ)": {"bonds_to_the_centre": [{"ligand": "Cp", "count": 1, "binds": "by 5 of its 5 possible donor atoms", "distances_Å": {"Rh–C": [2.175, 2.277, 2.289, 2.291, 2.318]}, "sum_of_those_bonds'_orders": 1.06, "ligand's_intrinsic_charge_e": -0.47}, {"ligand": "CO", "count": 1, "distances_Å": {"Rh–C": 1.812}, "bond_order": 1.21, "relaxed_force_constant_N_per_m": 365, "ligand's_intrinsic_charge_e": -0.19}, {"ligand": "py", "count": 1, "distances_Å": {"Rh–N": 2.069}, "bond_order": 0.42, "relaxed_force_constant_N_per_m": 161, "ligand's_intrinsic_charge_e": 0.17}], "angles_degrees": {"C–Rh–Cp": [137], "C–Rh–N": [91], "Cp–Rh–N": [132]}, "centre's_charge_e": {"intrinsic": 0.49, "Bader": 0.46}, "dipole_moment_D": 5.04, "highest_filled_level_eV": -4.77, "orbital_gap_eV": 3.17, "zero_point_energy_kJ_per_mol": 481.9, "entropy_at_298_K_J_per_mol_K": 476, "strongest_harmonic_infrared_bands_[cm⁻¹,km/mol]": [[582, 29], [711, 45], [784, 108], [1519, 30], [2041, 967]], "atoms_Å": "Rh 0.000 0.000 0.000; C 1.039 1.895 0.836; C -0.224 2.239 0.345; C -1.192 1.468 1.075; C -0.515 0.744 2.103; C 0.859 0.946 1.902; H 1.985 2.288 0.493; H -0.437 2.928 -0.456; H -2.262 1.531 0.950; H -0.971 0.113 2.848; H 1.654 0.498 2.480; C -1.180 -0.780 -1.131; O -1.916 -1.292 -1.856; C 1.273 -2.636 -0.714; C 2.274 -3.528 -1.044; C 3.565 -3.061 -1.227; C 3.794 -1.704 -1.078; C 2.738 -0.872 -0.762; N 1.488 -1.320 -0.572; H 0.258 -2.968 -0.548; H 2.033 -4.577 -1.148; H 4.371 -3.738 -1.482; H 4.780 -1.279 -1.214; H 2.874 0.195 -0.660"}}, {"species": "RhCp(py)", "name": "(cyclopentadienyl)(pyridine)rhodium", "formula": "C10H10NRh", "spin": "singlet", "spins_tried": ["singlet", "triplet"], "starts_relaxed": {"by the learned potential": 94, "by DFT, until clearly higher": 3}, "in_PBE0-D3(BJ)": {"bonds_to_the_centre": [{"ligand": "Cp", "count": 1, "binds": "by 5 of its 5 possible donor atoms", "distances_Å": {"Rh–C": [2.195, 2.195, 2.2, 2.247, 2.292]}, "sum_of_those_bonds'_orders": 1.19, "ligand's_intrinsic_charge_e": -0.33}, {"ligand": "py", "count": 1, "binds": "not bonded to the centre", "distances_Å": {"Rh–N": 2.978}, "bond_order": 0.08, "ligand's_intrinsic_charge_e": -0.36}], "centre's_charge_e": {"intrinsic": 0.69, "Bader": 0.49}, "dipole_moment_D": 2.83, "highest_filled_level_eV": -5.62, "orbital_gap_eV": 4.47, "zero_point_energy_kJ_per_mol": 458.0, "entropy_at_298_K_J_per_mol_K": 412, "strongest_harmonic_infrared_bands_[cm⁻¹,km/mol]": [[802, 32], [820, 36], [974, 31], [3140, 30], [3187, 25]], "atoms_Å": "Rh 0.000 0.000 0.000; C 1.063 1.924 -0.088; C 2.017 0.864 0.046; C 1.898 0.051 -1.100; C 0.906 0.625 -1.959; C 0.425 1.803 -1.350; H 0.898 2.714 0.628; H 2.692 0.713 0.873; H 2.461 -0.847 -1.301; H 0.602 0.233 -2.917; H -0.334 2.460 -1.742; C -0.468 -1.527 2.436; C -0.888 -0.214 1.917; C -1.876 -0.276 0.866; C -1.627 -1.318 -0.056; C -0.448 -2.070 0.273; N -0.253 -2.482 1.626; H -0.416 -1.713 3.508; H -0.923 0.625 2.602; H -2.690 0.428 0.760; H -2.214 -1.466 -0.952; H -0.060 -2.765 -0.461"}}, {"species": "CO", "name": "carbon monoxide", "formula": "CO", "smiles": "[C-]#[O+]", "spin": "singlet"}], "run_times": ["search over shapes, conformers and spins, with the learned potential OrbMol-v2, 3 runs (2 to 24 atoms): 11 to 301 s each on 4 vCPUs (AMD EPYC, Intel Xeon).", "PBE0-D3(BJ) relaxations and vibrations, in the DFT code, 2 runs (22 to 24 atoms): 367 to 614 s each on 16 vCPUs (AMD EPYC).", "single points in four functionals, with PBE0's charges and bond orders, in the DFT code, 2 runs (22 to 24 atoms): 365 to 368 s each on 16 vCPUs (AMD EPYC).", "PBE0-D3(BJ) relaxations and vibrations, in the DFT code (2 atoms): 6 s on 4 vCPUs (AMD EPYC).", "single points in four functionals, with PBE0's charges and bond orders, in the DFT code (2 atoms): 9 s on 4 vCPUs (AMD EPYC).", "PBE0 single points without and with spin–orbit coupling, in the DFT code, 2 runs (22 to 24 atoms): 21 to 38 s each on 8 vCPUs (AMD EPYC).", "CCSD(T) in a triple-zeta basis, and MP2 in a quadruple-zeta one, in the DFT code, 2 runs (22 to 24 atoms): 36 to 68 s each on one H200.", "PBE0 single points without and with spin–orbit coupling, in the DFT code (2 atoms): 3 s on 4 vCPUs (AMD EPYC).", "CCSD(T) in a triple-zeta basis, and MP2 in a quadruple-zeta one, in the DFT code (2 atoms): 3 s on 4 vCPUs (AMD EPYC).", "PBE0-D3(BJ) single points of the two unrelaxed fragments, in the DFT code (22 atoms): 93 s on 8 vCPUs (AMD EPYC)."]}